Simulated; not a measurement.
{"formula": "RbAg2SbSe4", "space_group": "I-42m", "property": "spin–orbit splittings at the band edges", "method": {"name": "r²SCAN with spin–orbit coupling", "program": "dft", "known_error": "In our tests on 11 semiconductors with no atom heavier than tellurium, r²SCAN's split-off energies were typically 5% under the measured ones (in Carrier and Wei, arXiv:cond-mat/0403409), while its gaps are usually too narrow, and its spin splittings have had only one test against measurement (Sakano et al., arXiv:1205.3005)."}, "notes": ["The bands, and so the gap, were made self-consistent with spin–orbit coupling, with no atom moved.", "Coordinates of k are in the reciprocal axes of the conventional cell.", "The remaining notes are on the crystal's structure and ground state.", "r²SCAN+rVV10 puts Cu's and Ag's filled d levels too high, so such a compound's gap is typically 0.6 to 1.1 eV too narrow, and can close."], "caution": "Some of these results are doubtful; see the notes after them.", "values": {"r²SCAN_gap_without_the_coupling_eV": 0.19, "r²SCAN_gap_with_the_coupling_eV": 0.19, "valence_top_at": "zone-boundary point k = (0, 0, 1)", "conduction_bottom_at": "Γ", "valence_spin_splitting_meV": 0, "valence_spin_splitting_coefficient_α_eV_Å": 0.1, "conduction_spin_splitting_meV": 0, "conduction_spin_splitting_coefficient_α_eV_Å": "under 0.05"}, "structure": {"cell": {"a": 7.202, "c": 8.834}, "sites": [["Rb", "2a", 0, 0, 0], ["Ag", "4d", 0, 0.5, 0.25], ["Sb", "2b", 0, 0, 0.5], ["Se", "8i", 0.2007, 0.2007, 0.3378]], "relaxed_in": "r²SCAN+rVV10", "starting_structure": "a calculated one from the Alexandria database"}, "ground_state": {"method": "r²SCAN+rVV10", "program": "dft", "energy_above_hull_meV_per_atom": 34, "magnetic_order": "none"}, "notes_on_the_results": {"notes": ["r²SCAN's gap with the coupling, 0.19 eV, is well under HSE06's with spin–orbit coupling, 0.73, which can make the spin splittings many times too large.", "Without the coupling, neither edge is a threefold level that lies clear of the other bands, so no split-off energy is given.", "Spins at the valence edge: the band's two branches lie within 1 meV of each other. Near the zone-boundary point k = (0, 0, 1) they part by 2αk, with a linear coefficient α of 0.10 eV Å across [0 0 1] and next to nothing along it. The spins turn the opposite way to k as k goes round the point, in Dresselhaus's pattern. Their component along any one axis makes up at most 50% of their squared length, with each direction of k weighted by its splitting squared. Rashba's pattern makes up 0% of the spins' squared length, with the same weights.", "Spins at the conduction edge: the band's two branches lie within 1 meV of each other. Near Γ they have no splitting that is linear in k, or one with a coefficient under 0.05 eV Å. The fit gives about 0.039, which is too small to be resolved here."]}, "run_times": {"this_property": ["r²SCAN single point, 2 runs (8 atoms): 11 s (75 k-points) and 18 s (192 k-points) on 4 vCPUs (Intel Xeon).", "r²SCAN single point with band energies, 2 runs (8 atoms, 5×5×5 k-mesh): 13 s (bands at 6 k-points) and 30 s (bands at 59 k-points) on 4 vCPUs (Intel Xeon).", "r²SCAN+SOC single point with band energies (8 atoms, 75 k-points, with a search for the band edges over many further k-points): 46 s on 16 vCPUs (Intel Xeon).", "Together these used 17 vCPU-minutes."]}}